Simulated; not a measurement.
{"material": "amorphous In₇₃Al₁₃Sn₈Ga₆ oxide", "family": "amorphous oxide semiconductors", "design": {"base": "In", "second": "Al", "second_percent": 13, "third": "Ga", "third_percent": 6, "fourth": "Sn", "fourth_percent": 8}, "nominal_atomic_percent": {"Al": 5.12, "Ga": 2.36, "In": 28.74, "O": 60.63, "Sn": 3.15}, "method": "One cell of this glass, which learned potentials quenched from the melt and DFT then relaxed. One cell's values scatter about the glass's. Springs kept the hot anions from pairing. So fast a quench leaves more disorder than a real glass has, and the composition may really crystallise or unmix. VASP then calculated the cells in r²SCAN+rVV10 at one k-point, without spin. A cell counts as relaxed if no force is over 0.15 eV/Å. A learned potential proposes how the ions follow a strain or a field, and directions in which it slides are pinned. That can leave one cell's modulus a fifth too high. The moduli are Voigt's averages, an upper bound. Neighbours are counted within 1.32 times the cation's usual distance to its three nearest anions, and their means are over the cations. The mean bond length averages each kind of bond's median. The formation energy is from the elements' crystals and molecules, whose runs had their own cutoff and k-meshes, with no correction. The electrons' responses are plain r²SCAN's. ε∞ is from our DFT code, by perturbation theory on a 3×3×3 mesh, with the cells as VASP had relaxed them. The ions' part of κ is VASP's, with Born charges from a finite field at one k-point. The spectrum is VASP's, of independent electrons on a 3×3×3 mesh, with the empty bands raised by HSE06's shift. Tauc's line is fitted where α is 30,000 to 200,000 per cm, and no gap is given where it ends well below the cells' lowest transitions. The index is at 633 nm, from our DFT code's ε∞, with that spectrum's dispersion.", "check_against_measurements": {"summary": "Against measurements on dense films and bulk glasses of oxides and oxynitrides, this method's mean error, and its root-mean-square error in a change, were: density 1% low and 5% (45 cases); Young's modulus 18% low and 21% (29 cases); index 1% high and 3% (34 cases); dielectric constant κ 3% low and 37% (76 cases); Tauc gap 13% low and 23% (31 cases, and 1 with no value). Over amorphous materials of all sorts, they were 1% high and 2% for 50 bond lengths, and 1% high and 13% for 53 coordination numbers. No formation energy or thermal conductivity was compared. Those cases had ε∞ from VASP's finite field at one k-point, so the index and κ with our DFT code's ε∞ haven't been compared with measurements.", "properties": {"density": {"bar": "met", "least_change_taken_as_resolved": "12%"}, "Young's modulus": {"bar": "missed, with an error in a change of 21% (23% among films), against a bar of 11% and 64% for predicting no change", "least_change_taken_as_resolved": "26%"}, "refractive index": {"bar": "missed, with an error in a change of 4.1% among films, against a bar of 3.5% and 19% for predicting no change", "least_change_taken_as_resolved": "7%"}, "dielectric constant κ": {"bar": "missed, with an error in a change of 37% (45% among films), against a bar of 15% and 90% for predicting no change", "least_change_taken_as_resolved": "57%"}, "mean bond length": {"bar": "missed, with an error in a change of 2.7% among films, against a bar of 2% and 22% for predicting no change", "least_change_taken_as_resolved": "4%"}, "mean coordination number": {"bar": "missed, with an error in a change of 13% (15% among films), against a bar of 10% and 69% for predicting no change", "least_change_taken_as_resolved": "17%"}}}, "atoms_in_the_cell": {"Al": 5, "Ga": 2, "In": 29, "O": 60, "Sn": 3}, "density_g_per_cm3": 6.317, "youngs_modulus_gpa": 114.638, "mean_coordination": 5.282, "mean_bond_length_angstrom": 2.09, "formation_energy_ev_per_atom": -1.97, "static_dielectric_constant": 15.384, "refractive_index": 2.1, "bulk_modulus_gpa": 110.495, "shear_modulus_gpa": 43.192, "electronic_dielectric_constant": 4.18, "hse06_gap_between_levels_at_gamma_ev": 2.418, "failures": [], "structure_from_the_learned_potential": {"cubic_cell_side_angstrom": 10.917, "positions_angstrom": {"Al": [[1.55, 0.365, 8.534], [8.404, 9.386, 4.457], [10.872, 3.146, 9.389], [7.873, 8.791, 7.548], [3.563, 10.55, 6.053]], "Ga": [[2.683, 2.223, 2.712], [4.81, 5.295, 7.695]], "In": [[2.534, 2.679, 6.096], [2.727, 10.599, 0.316], [1.646, 5.674, 2.485], [5.717, 2.471, 1.472], [8.31, 1.58, 3.556], [8.149, 4.246, 7.676], [4.506, 5.098, 0.382], [6.896, 7.214, 2.484], [2.436, 8.508, 3.882], [10.382, 6.634, 4.825], [5.567, 7.908, 5.905], [3.484, 8.269, 8.512], [10.814, 1.003, 0.882], [3.445, 2.596, 9.17], [0.906, 6.375, 10.411], [9.851, 7.526, 1.8], [9.945, 9.496, 9.777], [8.992, 0.938, 7.099], [8.083, 1.816, 10.156], [1.457, 5.44, 7.452], [0.31, 9.053, 6.861], [4.444, 4.982, 3.745], [7.617, 4.819, 4.453], [4.027, 8.014, 1.256], [7.224, 10.082, 0.886], [0.344, 0.227, 4.365], [5.452, 0.107, 8.645], [5.475, 10.789, 3.608], [9.1, 4.386, 1.155]], "O": [[6.705, 2.957, 4.25], [6.915, 0.84, 2.16], [6.062, 6.36, 4.29], [4.73, 0.869, 5.379], [6.657, 7.692, 8.16], [2.918, 4.02, 2.561], [9.332, 2.574, 8.617], [7.475, 10.86, 4.599], [10.861, 8.108, 0.099], [9.054, 0.125, 0.013], [7.558, 10.512, 7.907], [1.342, 2.163, 9.02], [4.599, 9.666, 7.299], [9.233, 3.519, 3.231], [7.483, 3.216, 0.563], [4.328, 9.26, 4.771], [6.336, 0.654, 10.428], [10.047, 0.55, 2.741], [5.124, 2.085, 7.923], [3.252, 4.205, 7.769], [5.371, 5.588, 9.422], [10.864, 5.574, 1.247], [5.703, 6.887, 0.707], [3.389, 6.764, 3.272], [10.055, 9.479, 5.085], [0.77, 3.642, 6.552], [0.805, 10.708, 10.261], [4.135, 6.835, 6.912], [1.874, 9.507, 8.1], [8.386, 8.852, 2.714], [6.245, 4.622, 6.692], [1.888, 9.996, 5.217], [8.197, 6.309, 1.016], [2.195, 6.732, 8.873], [8.317, 5.349, 9.359], [4.264, 3.106, 0.033], [2.734, 9.424, 2.035], [2.751, 6.272, 0.684], [10.257, 2.876, 0.134], [5.646, 4.526, 2.126], [5.746, 9.118, 2.201], [4.305, 1.359, 2.591], [7.592, 2.386, 6.77], [1.855, 1.3, 1.391], [8.76, 6.395, 3.605], [0.295, 4.829, 9.126], [10.725, 0.061, 7.78], [4.148, 3.61, 5.252], [9.535, 8.454, 8.019], [2.539, 0.854, 6.969], [1.478, 2.096, 4.226], [3.361, 0.527, 9.444], [0.585, 7.582, 3.216], [4.029, 9.051, 10.371], [0.695, 5.024, 4.219], [0.778, 7.078, 6.292], [7.602, 8.442, 5.77], [9.22, 4.755, 5.856], [9.866, 1.625, 5.26], [7.909, 8.597, 10.502]], "Sn": [[7.077, 6.782, 9.978], [10.614, 3.46, 4.841], [5.745, 2.551, 6.036]]}}, "structure_relaxed_by_dft": {"cubic_cell_side_angstrom": 10.895, "positions_angstrom": {"Al": [[1.558, 0.354, 8.54], [8.378, 9.366, 4.452], [10.854, 3.143, 9.365], [7.856, 8.754, 7.531], [3.547, 10.523, 6.057]], "Ga": [[2.68, 2.228, 2.711], [4.811, 5.28, 7.671]], "In": [[2.534, 2.663, 6.094], [2.761, 10.625, 0.347], [1.639, 5.679, 2.47], [5.715, 2.465, 1.48], [8.299, 1.569, 3.553], [8.16, 4.249, 7.651], [4.493, 5.091, 0.388], [6.865, 7.187, 2.479], [2.417, 8.489, 3.89], [10.347, 6.623, 4.812], [5.546, 7.891, 5.891], [3.49, 8.25, 8.516], [10.79, 0.996, 0.864], [3.446, 2.594, 9.16], [0.892, 6.368, 10.378], [9.818, 7.518, 1.782], [9.937, 9.495, 9.723], [8.977, 0.928, 7.079], [8.056, 1.815, 10.121], [1.466, 5.436, 7.423], [0.322, 9.03, 6.839], [4.435, 4.981, 3.75], [7.586, 4.804, 4.45], [4.009, 8.01, 1.268], [7.217, 10.058, 0.888], [0.35, 0.225, 4.336], [5.444, 0.093, 8.642], [5.453, 10.761, 3.605], [9.085, 4.375, 1.155]], "O": [[6.681, 2.936, 4.225], [6.907, 0.832, 2.164], [6.039, 6.359, 4.294], [4.699, 0.874, 5.367], [6.628, 7.667, 8.146], [2.915, 4.028, 2.56], [9.318, 2.567, 8.591], [7.448, 10.839, 4.612], [10.811, 8.094, 0.075], [9.033, 0.13, 10.893], [7.55, 10.476, 7.896], [1.345, 2.157, 9.011], [4.6, 9.641, 7.289], [9.225, 3.499, 3.222], [7.469, 3.208, 0.565], [4.302, 9.245, 4.773], [6.314, 0.654, 10.422], [10.026, 0.53, 2.722], [5.129, 2.077, 7.914], [3.249, 4.193, 7.757], [5.373, 5.549, 9.406], [10.839, 5.567, 1.235], [5.679, 6.882, 0.698], [3.381, 6.761, 3.262], [10.025, 9.477, 5.085], [0.767, 3.636, 6.536], [0.835, 10.674, 10.253], [4.108, 6.814, 6.888], [1.887, 9.484, 8.077], [8.361, 8.839, 2.711], [6.252, 4.617, 6.658], [1.872, 9.983, 5.221], [8.17, 6.292, 1.0], [2.19, 6.723, 8.854], [8.311, 5.344, 9.339], [4.25, 3.094, 0.056], [2.711, 9.427, 2.051], [2.739, 6.271, 0.673], [10.236, 2.873, 0.129], [5.648, 4.53, 2.132], [5.725, 9.101, 2.204], [4.287, 1.329, 2.563], [7.589, 2.383, 6.742], [1.838, 1.329, 1.386], [8.727, 6.371, 3.58], [0.288, 4.825, 9.09], [10.686, 0.032, 7.813], [4.139, 3.611, 5.25], [9.521, 8.398, 7.984], [2.527, 0.847, 6.972], [1.477, 2.095, 4.221], [3.365, 0.529, 9.43], [0.57, 7.579, 3.204], [4.042, 9.051, 10.363], [0.685, 5.022, 4.192], [0.808, 7.069, 6.246], [7.588, 8.409, 5.756], [9.214, 4.759, 5.834], [9.857, 1.613, 5.25], [7.89, 8.589, 10.464]], "Sn": [[7.067, 6.766, 9.966], [10.603, 3.452, 4.824], [5.736, 2.539, 6.022]]}}, "run_times": ["r²SCAN response to a field in our DFT code, 4 runs (99 atoms): 27 to 30 s each on one H100."]}